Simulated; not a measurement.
{"formula": "C14H11NO2", "space_group": "P-1", "property": "refractive index and optical absorption", "method": {"name": "r²SCAN+rVV10 by independent particles, moved to HSE06's gap, without excitons, local fields, phonons or spin–orbit coupling", "program": "dft", "known_error": "In our tests on three crystals of molecules or rare-gas atoms the refractive index was 6 to 9% too high, partly because their relaxed cells are denser than the measured ones."}, "notes": ["Local fields, which are strong in a molecule or a molecular ion, would lower the index most along its bonds, and can halve the birefringence, though they hardly changed a carbonate's.", "The onsets rest on HSE06's gap, which is too narrow in such crystals, and leave out excitons, which lower a real edge and so take back much of that error, or reverse it. In our two tests, that gap lay 0.3 and 0.4 eV above the measured edge of absorption.", "Coordinates of k are in the reciprocal axes of the conventional cell.", "The remaining notes are on the crystal's structure and ground state.", "In a crystal of molecules, the gap in r²SCAN+rVV10 was typically 35 to 45% narrower than by G₀W₀ in our tests."], "values": {"refractive_index_at_long_wavelengths": 1.79, "electronic_permittivity": 3.2, "refractive_index_at_589_nm": 1.84, "refractive_index_at_589_nm_by_polarisation": {"at 34° from b": 1.77, "at 33° from a": 1.85, "at 45° from c": 1.9}, "birefringence_at_long_wavelengths": 0.122, "birefringence_at_589_nm": 0.124, "abbe_number": 21, "onset_of_direct_absorption_at_1_per_μm_eV": 3.65, "onset_above_band_gap_eV": 0.09, "onset_of_direct_absorption_at_10_per_μm_eV": 4.78, "direct_absorption_at_589_nm_per_μm": 0, "efficiency_of_an_ideal_solar_cell_0.5_μm_thick_by_direct_absorption_percent": 0.6}, "structure": {"cell": {"a": 7.689, "b": 7.686, "c": 9.017, "alpha": 90.54, "beta": 101.63, "gamma": 96.14}, "sites": [["C", "2i", 0.0311, 0.3896, 0.3229], ["C", "2i", 0.022, 0.2047, 0.5375], ["C", "2i", 0.0661, 0.7224, 0.5945], ["C", "2i", 0.1446, 0.2399, 0.97], ["C", "2i", 0.215, 0.4246, 0.3696], ["C", "2i", 0.2056, 0.2384, 0.5831], ["C", "2i", 0.2189, 0.071, 0.0122], ["C", "2i", 0.259, 0.7698, 0.6476], ["C", "2i", 0.268, 0.027, 0.1643], ["C", "2i", 0.302, 0.3473, 0.4984], ["C", "2i", 0.3196, 0.8205, 0.9369], ["C", "2i", 0.3448, 0.7142, 0.8067], ["C", "2i", 0.3465, 0.8748, 0.201], ["C", "2i", 0.375, 0.7684, 0.0848], ["H", "2i", 0.0372, 0.55, 0.7774], ["H", "2i", 0.0556, 0.8814, 0.3996], ["H", "2i", 0.0663, 0.2306, 0.8548], ["H", "2i", 0.0619, 0.2757, 0.048], ["H", "2i", 0.2546, 0.3448, 0.9763], ["H", "2i", 0.2909, 0.5086, 0.3039], ["H", "2i", 0.2466, 0.1136, 0.2529], ["H", "2i", 0.2733, 0.1772, 0.6829], ["H", "2i", 0.3854, 0.8433, 0.3192], ["H", "2i", 0.446, 0.3698, 0.5319], ["H", "2i", 0.4386, 0.6492, 0.1053], ["O", "2i", 0.357, 0.8471, 0.5732], ["O", "2i", 0.4325, 0.5903, 0.8187], ["N", "2i", 0.2418, 0.9667, 0.9]], "relaxed_in": "r²SCAN+rVV10", "starting_structure": "a measured one from the Crystallography Open Database"}, "ground_state": {"method": "r²SCAN+rVV10", "program": "dft", "energy_above_hull_meV_per_atom": 227, "magnetic_order": "none"}, "notes_on_the_results": {"notes": ["Every transition is moved up by 1.27 eV, which makes the least direct gap 3.61 eV, as in HSE06. The band gap in HSE06 is 3.56 eV, and without phonons nothing is absorbed between the two.", "The transition across r²SCAN+rVV10's least direct gap, at a point near k = (0.47, 0.33, −0.45), is weak: its Kane energy 2|p|²/m is 0.01 eV, as a mean over polarisations. The first transition at that point whose mean Kane energy is 1 eV or more lies 1.44 eV higher.", "Some polarisation reaches 1 per μm at 3.62 eV, and at 4.49 eV all of them do, a spread of 0.87 eV. The first polarisation lies at 27° from c and the last at 45° from c, 35° apart. In between, the strongest absorption falls back to 0.59 per μm, at 3.86 eV.", "Up to 11 eV, the mean ε₂, smoothed by 0.1 eV, has peaks of 4.8 at 5.1 eV, 3.1 at 6.6 eV, 2.8 at 7.2 eV and 1.5 at 8.4 eV.", "The remaining notes are on the crystal's structure and ground state.", "Its volume ends 9% smaller than in the measured structure from which it began. The calculation leaves out thermal and zero-point expansion."]}, "run_times": {"this_property": ["HSE06 single point with band energies (56 atoms, 18 k-points, bands at 7 k-points): 42 s on 32 vCPUs (Intel Xeon).", "r²SCAN+rVV10 single point with independent-particle optics (56 atoms, 36 k-points, 18-point k-mesh for the optics, 214 bands, k·p interpolation between the k-points): 52 s on 16 vCPUs (Intel Xeon).", "r²SCAN+rVV10 single point with independent-particle optics (56 atoms, 36 k-points, 1 k-point for the optics, 72 empty bands): 40 s on 16 vCPUs (Intel Xeon).", "Together these used 47 vCPU-minutes."]}}